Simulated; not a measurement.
{"material": "amorphous Zr₀.₉Ta₀.₁O₂.₀₅ on AlGaAs₂", "family": "amorphous insulators on silicon, germanium and other cubic channels", "design": {"channel": "AlGaAs2", "host": "Zr", "guest": "Ta", "share": 0.1, "nitrogen": 0}, "what": "one periodic stack of amorphous Zr₀.₉Ta₀.₁O₂.₀₅ and AlGaAs₂(001), with two interfaces", "formula": "Al24Ga24Ta4Zr37As40O96", "method": "A stack is periodic, with two abrupt interfaces on AlGaAs₂(001), and has no native oxide, interlayer, hydrogen or fixed charge. Both of the channel's faces end in Al and Ga. The insulator has just enough extra anions to take the electrons of the faces' cut bonds. The channel is an unstrained, ordered cell of eight atoms, and not a random alloy. The insulator was melted and quenched between the faces by the learned potential PET-MAD, with every mass set to 25 u, under restraints that keep the channel whole, its back bonds free of anions, the anions apart and the film unpolarised. Then r²SCAN relaxed it for up to about eight steps at one k-point, with the channel's inner planes held, and lined up the two sides by the potentials at their atoms. The insulator's edges are medians over 6 cells of the glass alone, which PET-MAD quenched and r²SCAN relaxed. They are from PBE0 with 1/ε∞ of exact exchange, in one snapshot of PET-MAD's zero-point and 300 K vibrations. The channel's edges are HSE06's at r²SCAN's lattice, with the valence edge raised as spin–orbit coupling raises r²SCAN's. The code is our DFT code, but for the channel's lattice and spin–orbit shift and the glass's ε∞, which are VASP's.", "check_against_measurements": {"summary": "This method failed its check, against internal photoemission from one group on 12 channels and photoemission from seven groups on silicon. Between channels, a change in the insulator's conduction edge over the channel's valence edge was 0.68 eV off (root mean square), where 0.5 was allowed and predicting no change gives 0.70. A change of insulator was 0.69 eV off for electrons, against 0.64, and 0.87 for holes, against 0.92. Without silica, both were about twice as far off as predicting no change. Against internal photoemission, the conduction edges of insulators other than silica lay 0.5 eV too low on silicon, on average, and 0.5 eV too high on germanium. Barriers for holes were 0.7 eV too high on average, and Al₂O₃'s and HfO₂'s on silicon 0.9 to 2.3 eV too high. Nine of the alloy channels weren't compared, SiGe among them. The channel's gap, which the barrier for electrons subtracts, is unchecked, as are the density, the permittivity and the bonds.", "properties": {}}, "caveats": ["The potential feels no long-range field, and it sets where the ions near the interface end up, and so the interface's dipole. Melting eight pairs again in r²SCAN moved their mean barriers by up to 0.7 eV, and the standard errors leave that out.", "A stack has a gap if r²SCAN gives it over 0.3 eV at its one k-point. The others are averaged in, and the mean is unsound if they are the majority.", "By our own rule, a cell is partly crystallised if its cations' strongest Bragg peak is over half a perfect crystal's. Glassy ones have 0.15 to 0.4 of it, and some lie between.", "The hybrid's gaps of these glasses can miss those of real films by about 2 eV either way. Silica's is 9.9 eV against a measured 8.9 (Afanas'ev and Stesmans, 2000)."], "this_stack": {"electron_barrier_ev": 0.839, "hole_barrier_ev": 2.866, "r2scan_gap_at_one_k_point_ev": 2.072}, "mean_of_all_stacks": {"electron_barrier_ev": 0.723, "hole_barrier_ev": 2.984, "percent_with_a_gap": 100.0}, "partly_crystallised": false, "strongest_bragg_peak_of_the_cations": 0.231, "mean_atom_of_the_channel_faces": {"bonds_to_insulator_anions": 2.062, "bonds_to_insulator_cations": 0.0, "bonds_along_the_face": 0.0, "share_with_under_four_bonds": 0.0}, "largest_force_left_ev_angstrom": 0.083, "quench_ps": 13.8, "structure_from_learned_potential": {"lattice_angstrom": [[11.347, 0.0, 0.0], [0.0, 11.347, 0.0], [0.0, 0.0, 30.535]], "sites_fractional": [["Al", 0.0122, 0.034, 0.4717], ["Ga", 0.2169, 0.257, 0.4521], ["Al", 0.996, 0.5037, 0.4692], ["Ga", 0.2847, 0.7795, 0.4586], ["Al", 0.5072, 0.007, 0.4722], ["Ga", 0.7239, 0.2404, 0.4601], ["Al", 0.5051, 0.5442, 0.472], ["Ga", 0.7134, 0.7453, 0.4746], ["As", 0.1002, 0.3875, 0.4105], ["As", 0.3738, 0.132, 0.4223], ["As", 0.1204, 0.8853, 0.4242], ["As", 0.3772, 0.6269, 0.4141], ["As", 0.6147, 0.3942, 0.423], ["As", 0.874, 0.1282, 0.4194], ["As", 0.6243, 0.8828, 0.4202], ["As", 0.8647, 0.6334, 0.4268], ["Al", 0.9925, 0.2451, 0.3692], ["Ga", 0.2508, 0.0033, 0.3742], ["Al", 0.9966, 0.7522, 0.3763], ["Ga", 0.2482, 0.5009, 0.3699], ["Al", 0.4987, 0.2558, 0.3745], ["Ga", 0.7518, 0.9988, 0.3729], ["Al", 0.5057, 0.7551, 0.3716], ["Ga", 0.7503, 0.5046, 0.3749], ["As", 0.1246, 0.125, 0.3252], ["As", 0.3754, 0.375, 0.3252], ["As", 0.1246, 0.625, 0.3252], ["As", 0.3754, 0.875, 0.3252], ["As", 0.6246, 0.125, 0.3252], ["As", 0.8754, 0.375, 0.3252], ["As", 0.6246, 0.625, 0.3252], ["As", 0.8754, 0.875, 0.3252], ["Al", 0.0, 0.0, 0.2787], ["Ga", 0.25, 0.25, 0.2787], ["Al", 0.0, 0.5, 0.2787], ["Ga", 0.25, 0.75, 0.2787], ["Al", 0.5, 0.0, 0.2787], ["Ga", 0.75, 0.25, 0.2787], ["Al", 0.5, 0.5, 0.2787], ["Ga", 0.75, 0.75, 0.2787], ["As", 0.1246, 0.375, 0.2323], ["As", 0.3754, 0.125, 0.2323], ["As", 0.1246, 0.875, 0.2323], ["As", 0.3754, 0.625, 0.2323], ["As", 0.6246, 0.375, 0.2323], ["As", 0.8754, 0.125, 0.2323], ["As", 0.6246, 0.875, 0.2323], ["As", 0.8754, 0.625, 0.2323], ["Al", 0.0, 0.25, 0.1858], ["Ga", 0.25, 0.0, 0.1858], ["Al", 0.0, 0.75, 0.1858], ["Ga", 0.25, 0.5, 0.1858], ["Al", 0.5, 0.25, 0.1858], ["Ga", 0.75, 0.0, 0.1858], ["Al", 0.5, 0.75, 0.1858], ["Ga", 0.75, 0.5, 0.1858], ["As", 0.1246, 0.125, 0.1394], ["As", 0.3754, 0.375, 0.1394], ["As", 0.1246, 0.625, 0.1394], ["As", 0.3754, 0.875, 0.1394], ["As", 0.6246, 0.125, 0.1394], ["As", 0.8754, 0.375, 0.1394], ["As", 0.6246, 0.625, 0.1394], ["As", 0.8754, 0.875, 0.1394], ["Al", 0.9975, 0.9986, 0.0918], ["Ga", 0.2558, 0.2462, 0.0926], ["Al", 0.0023, 0.4996, 0.0915], ["Ga", 0.2499, 0.7501, 0.0905], ["Al", 0.5035, 0.9954, 0.0904], ["Ga", 0.7538, 0.2439, 0.0929], ["Al", 0.4964, 0.5028, 0.0952], ["Ga", 0.7526, 0.7493, 0.0929], ["As", 0.1192, 0.3598, 0.0454], ["As", 0.3943, 0.1372, 0.0449], ["As", 0.1226, 0.8757, 0.0446], ["As", 0.3833, 0.6209, 0.0425], ["As", 0.6223, 0.3762, 0.054], ["As", 0.8646, 0.1128, 0.0427], ["As", 0.6177, 0.8506, 0.0429], ["As", 0.8893, 0.6395, 0.0461], ["Al", 0.0236, 0.203, 0.9993], ["Ga", 0.2526, 0.014, 0.0072], ["Al", 0.976, 0.7876, 0.9925], ["Ga", 0.2748, 0.4637, 0.0079], ["Al", 0.5107, 0.283, 0.9957], ["Ga", 0.7475, 0.964, 0.9953], ["Al", 0.5482, 0.6806, 0.9914], ["Ga", 0.7533, 0.5034, 0.0146], ["O", 0.8819, 0.6968, 0.8224], ["Zr", 0.0595, 0.6533, 0.6083], ["O", 0.3312, 0.3213, 0.798], ["O", 0.5717, 0.6706, 0.4955], ["O", 0.6719, 0.3869, 0.766], ["O", 0.6154, 0.1255, 0.4802], ["Zr", 0.3113, 0.8496, 0.741], ["Zr", 0.4681, 0.8134, 0.5373], ["O", 0.3221, 0.6866, 0.7096], ["O", 0.1743, 0.9874, 0.8932], ["O", 0.2441, 0.2976, 0.5915], ["O", 0.5015, 0.4828, 0.7279], ["O", 0.8914, 0.7075, 0.5896], ["O", 0.3968, 0.8862, 0.4786], ["Zr", 0.3074, 0.9609, 0.8525], ["O", 0.1479, 0.6313, 0.7845], ["Zr", 0.6429, 0.1387, 0.548], ["O", 0.2811, 0.1115, 0.82], ["O", 0.2133, 0.2731, 0.8916], ["O", 0.143, 0.1162, 0.9788], ["O", 0.5461, 0.7889, 0.7658], ["Zr", 0.5755, 0.1536, 0.894], ["Zr", 0.4136, 0.2412, 0.6161], ["O", 0.844, 0.3917, 0.9874], ["O", 0.7807, 0.6944, 0.9087], ["O", 0.8809, 0.4221, 0.8159], ["O", 0.2691, 0.7489, 0.9003], ["O", 0.1965, 0.0746, 0.5639], ["O", 0.4366, 0.8715, 0.6858], ["O", 0.5698, 0.1221, 0.6353], ["O", 0.7701, 0.2117, 0.6948], ["O", 0.4762, 0.5373, 0.9042], ["O", 0.2156, 0.5139, 0.9522], ["O", 0.4526, 0.8524, 0.8699], ["Zr", 0.1066, 0.1405, 0.9089], ["O", 0.2109, 0.7565, 0.634], ["Zr", 0.834, 0.6078, 0.6948], ["O", 0.4184, 0.5951, 0.8064], ["O", 0.7627, 0.1903, 0.8783], ["O", 0.3202, 0.0427, 0.7302], ["Zr", 0.711, 0.6679, 0.5907], ["O", 0.1818, 0.5434, 0.5737], ["Zr", 0.9914, 0.8896, 0.6875], ["O", 0.5962, 0.7062, 0.8457], ["Zr", 0.7377, 0.3382, 0.827], ["O", 0.7471, 0.7858, 0.5342], ["O", 0.5175, 0.1859, 0.7298], ["O", 0.2692, 0.5355, 0.8699], ["Zr", 0.201, 0.1485, 0.6936], ["O", 0.5802, 0.2067, 0.8267], ["O", 0.4104, 0.4842, 0.5107], ["O", 0.4963, 0.3505, 0.6577], ["O", 0.3608, 0.869, 0.5879], ["O", 0.6332, 0.0118, 0.9526], ["Zr", 0.44, 0.1737, 0.7895], ["O", 0.9628, 0.2147, 0.9452], ["O", 0.3871, 0.366, 0.9758], ["Zr", 0.5875, 0.5635, 0.7796], ["Zr", 0.414, 0.6694, 0.8676], ["Zr", 0.6591, 0.5732, 0.8996], ["O", 0.9078, 0.933, 0.8636], ["O", 0.269, 0.307, 0.6732], ["Zr", 0.9841, 0.5599, 0.8046], ["O", 0.7581, 0.4204, 0.8987], ["O", 0.9303, 0.4391, 0.5138], ["Zr", 0.1043, 0.372, 0.6329], ["Zr", 0.4864, 0.0449, 0.6869], ["O", 0.6218, 0.2475, 0.9556], ["Zr", 0.8794, 0.889, 0.5671], ["Zr", 0.9221, 0.1956, 0.7312], ["Zr", 0.198, 0.9311, 0.6035], ["O", 0.0173, 0.2712, 0.5763], ["O", 0.2899, 0.8382, 0.8049], ["Ta", 0.5804, 0.8727, 0.821], ["O", 0.5381, 0.7302, 0.5919], ["Zr", 0.6958, 0.8304, 0.7271], ["O", 0.716, 0.6428, 0.7442], ["Zr", 0.3643, 0.4688, 0.6854], ["Zr", 0.3442, 0.3947, 0.9093], ["Zr", 0.8459, 0.3753, 0.5654], ["Zr", 0.4889, 0.9148, 0.9369], ["Zr", 0.6371, 0.3443, 0.7031], ["O", 0.8922, 0.9545, 0.6356], ["O", 0.3076, 0.7027, 0.5171], ["O", 0.7231, 0.7096, 0.6566], ["O", 0.7376, 0.0049, 0.5796], ["O", 0.5235, 0.7401, 0.9396], ["O", 0.8717, 0.8824, 0.972], ["O", 0.7548, 0.4573, 0.6816], ["O", 0.0432, 0.6182, 0.8711], ["O", 0.2172, 0.3463, 0.5075], ["O", 0.7556, 0.2661, 0.5196], ["O", 0.0383, 0.2491, 0.6745], ["Ta", 0.254, 0.5395, 0.5198], ["O", 0.1396, 0.8268, 0.7243], ["O", 0.0455, 0.7245, 0.9456], ["O", 0.4681, 0.2937, 0.8921], ["O", 0.6522, 0.9863, 0.8633], ["O", 0.1302, 0.5736, 0.4818], ["O", 0.9689, 0.4793, 0.613], ["O", 0.1135, 0.4152, 0.816], ["O", 0.6356, 0.4884, 0.8371], ["O", 0.9426, 0.9744, 0.5167], ["O", 0.6474, 0.5698, 0.9738], ["O", 0.1074, 0.154, 0.4868], ["Zr", 0.2671, 0.4958, 0.7968], ["O", 0.8325, 0.1848, 0.7899], ["O", 0.495, 0.2253, 0.5606], ["Zr", 0.3889, 0.7402, 0.6401], ["O", 0.0259, 0.1635, 0.8508], ["Zr", 0.1523, 0.2425, 0.8152], ["O", 0.4022, 0.5699, 0.6358], ["O", 0.9402, 0.033, 0.722], ["O", 0.6607, 0.9744, 0.691], ["O", 0.7656, 0.2275, 0.6011], ["O", 0.1327, 0.0036, 0.6605], ["O", 0.9718, 0.5567, 0.7368], ["Zr", 0.1373, 0.6352, 0.7155], ["Ta", 0.1489, 0.2242, 0.5453], ["Ta", 0.161, 0.6337, 0.9135], ["O", 0.54, 0.9732, 0.5301], ["O", 0.7228, 0.9238, 0.7883], ["O", 0.1074, 0.1959, 0.7532], ["O", 0.0625, 0.8404, 0.581], ["O", 0.8652, 0.8054, 0.7225], ["O", 0.2397, 0.4803, 0.7334], ["O", 0.7279, 0.5019, 0.5778], ["O", 0.1582, 0.5274, 0.6593], ["Zr", 0.8076, 0.0479, 0.8351], ["O", 0.4297, 0.0546, 0.8978], ["O", 0.9987, 0.6991, 0.6696], ["Zr", 0.7967, 0.293, 0.9401], ["Zr", 0.9147, 0.761, 0.8799], ["Zr", 0.7547, 0.0861, 0.641], ["O", 0.4722, 0.9928, 0.8027], ["O", 0.3552, 0.9264, 0.9744], ["O", 0.3439, 0.0981, 0.647]]}, "structure_after_r2scan": {"lattice_angstrom": [[11.347, 0.0, 0.0], [0.0, 11.347, 0.0], [0.0, 0.0, 30.535]], "sites_fractional": [["Al", 0.0139, 0.0287, 0.4706], ["Ga", 0.2182, 0.2522, 0.4515], ["Al", 0.9992, 0.495, 0.4673], ["Ga", 0.2855, 0.7754, 0.4574], ["Al", 0.5074, 0.0012, 0.4704], ["Ga", 0.7248, 0.2333, 0.4586], ["Al", 0.5081, 0.5385, 0.4701], ["Ga", 0.7157, 0.7418, 0.4715], ["As", 0.1034, 0.3822, 0.4095], ["As", 0.374, 0.13, 0.422], ["As", 0.122, 0.8818, 0.4236], ["As", 0.3785, 0.6248, 0.4133], ["As", 0.618, 0.3899, 0.4224], ["As", 0.8748, 0.1237, 0.4186], ["As", 0.6256, 0.8793, 0.4188], ["As", 0.8669, 0.6296, 0.4262], ["Al", 0.9914, 0.2428, 0.3687], ["Ga", 0.2509, 0.0025, 0.3739], ["Al", 0.997, 0.7507, 0.3759], ["Ga", 0.2486, 0.5002, 0.3697], ["Al", 0.4986, 0.2549, 0.3742], ["Ga", 0.7515, 0.9978, 0.372], ["Al", 0.5053, 0.7541, 0.3709], ["Ga", 0.7513, 0.5031, 0.3742], ["As", 0.1246, 0.125, 0.3252], ["As", 0.3754, 0.375, 0.3252], ["As", 0.1246, 0.625, 0.3252], ["As", 0.3754, 0.875, 0.3252], ["As", 0.6246, 0.125, 0.3252], ["As", 0.8754, 0.375, 0.3252], ["As", 0.6246, 0.625, 0.3252], ["As", 0.8754, 0.875, 0.3252], ["Al", 0.0, 0.0, 0.2787], ["Ga", 0.25, 0.25, 0.2787], ["Al", 0.0, 0.5, 0.2787], ["Ga", 0.25, 0.75, 0.2787], ["Al", 0.5, 0.0, 0.2787], ["Ga", 0.75, 0.25, 0.2787], ["Al", 0.5, 0.5, 0.2787], ["Ga", 0.75, 0.75, 0.2787], ["As", 0.1246, 0.375, 0.2323], ["As", 0.3754, 0.125, 0.2323], ["As", 0.1246, 0.875, 0.2323], ["As", 0.3754, 0.625, 0.2323], ["As", 0.6246, 0.375, 0.2323], ["As", 0.8754, 0.125, 0.2323], ["As", 0.6246, 0.875, 0.2323], ["As", 0.8754, 0.625, 0.2323], ["Al", 0.0, 0.25, 0.1858], ["Ga", 0.25, 0.0, 0.1858], ["Al", 0.0, 0.75, 0.1858], ["Ga", 0.25, 0.5, 0.1858], ["Al", 0.5, 0.25, 0.1858], ["Ga", 0.75, 0.0, 0.1858], ["Al", 0.5, 0.75, 0.1858], ["Ga", 0.75, 0.5, 0.1858], ["As", 0.1246, 0.125, 0.1394], ["As", 0.3754, 0.375, 0.1394], ["As", 0.1246, 0.625, 0.1394], ["As", 0.3754, 0.875, 0.1394], ["As", 0.6246, 0.125, 0.1394], ["As", 0.8754, 0.375, 0.1394], ["As", 0.6246, 0.625, 0.1394], ["As", 0.8754, 0.875, 0.1394], ["Al", 0.9977, 0.9975, 0.0916], ["Ga", 0.2573, 0.2453, 0.0932], ["Al", 0.0038, 0.4985, 0.0914], ["Ga", 0.2503, 0.7496, 0.0911], ["Al", 0.5054, 0.9931, 0.0901], ["Ga", 0.7547, 0.2437, 0.0935], ["Al", 0.4975, 0.5018, 0.0948], ["Ga", 0.7535, 0.748, 0.0928], ["As", 0.1213, 0.3571, 0.0453], ["As", 0.397, 0.137, 0.0451], ["As", 0.1226, 0.8732, 0.0444], ["As", 0.3837, 0.6195, 0.0418], ["As", 0.6264, 0.3766, 0.0535], ["As", 0.8647, 0.1134, 0.0421], ["As", 0.618, 0.847, 0.0414], ["As", 0.8926, 0.6403, 0.0458], ["Al", 0.0282, 0.2005, 0.9998], ["Ga", 0.2543, 0.0121, 0.0088], ["Al", 0.9783, 0.7851, 0.9911], ["Ga", 0.2782, 0.4587, 0.0078], ["Al", 0.5158, 0.2808, 0.996], ["Ga", 0.751, 0.9625, 0.9952], ["Al", 0.5478, 0.6741, 0.9902], ["Ga", 0.7575, 0.5046, 0.014], ["O", 0.8853, 0.6841, 0.8219], ["Zr", 0.061, 0.645, 0.6055], ["O", 0.3417, 0.3252, 0.8007], ["O", 0.5772, 0.6635, 0.4937], ["O", 0.663, 0.3717, 0.7679], ["O", 0.6145, 0.1199, 0.478], ["Zr", 0.3114, 0.8351, 0.7394], ["Zr", 0.4701, 0.8056, 0.5354], ["O", 0.3246, 0.6705, 0.7079], ["O", 0.1839, 0.9867, 0.8925], ["O", 0.2471, 0.2871, 0.5914], ["O", 0.4987, 0.4697, 0.7279], ["O", 0.9003, 0.6945, 0.5806], ["O", 0.3977, 0.8818, 0.4772], ["Zr", 0.3147, 0.9632, 0.8507], ["O", 0.1529, 0.6275, 0.7824], ["Zr", 0.645, 0.1265, 0.546], ["O", 0.2891, 0.115, 0.8183], ["O", 0.2179, 0.2688, 0.8911], ["O", 0.1467, 0.1133, 0.979], ["O", 0.5423, 0.8094, 0.7684], ["Zr", 0.5854, 0.1454, 0.8977], ["Zr", 0.418, 0.2289, 0.6168], ["O", 0.8521, 0.3989, 0.9854], ["O", 0.791, 0.6871, 0.9096], ["O", 0.8874, 0.4095, 0.8087], ["O", 0.2753, 0.7402, 0.9033], ["O", 0.2048, 0.0632, 0.5618], ["O", 0.4352, 0.8576, 0.6834], ["O", 0.5698, 0.1122, 0.6379], ["O", 0.7736, 0.2004, 0.6947], ["O", 0.4871, 0.5261, 0.903], ["O", 0.2179, 0.5042, 0.9516], ["O", 0.4528, 0.8497, 0.8706], ["Zr", 0.1131, 0.1368, 0.9098], ["O", 0.2167, 0.7446, 0.631], ["Zr", 0.8301, 0.6051, 0.6937], ["O", 0.4283, 0.5926, 0.8073], ["O", 0.7753, 0.1853, 0.881], ["O", 0.3182, 0.0222, 0.7283], ["Zr", 0.7152, 0.6517, 0.5818], ["O", 0.1818, 0.5354, 0.5714], ["Zr", 0.9927, 0.8792, 0.6849], ["O", 0.6025, 0.7086, 0.849], ["Zr", 0.7453, 0.3328, 0.8284], ["O", 0.7509, 0.7822, 0.5303], ["O", 0.515, 0.1734, 0.7314], ["O", 0.2775, 0.5322, 0.8698], ["Zr", 0.2024, 0.1362, 0.6942], ["O", 0.5952, 0.2061, 0.8302], ["O", 0.4121, 0.4779, 0.5081], ["O", 0.4999, 0.3401, 0.6577], ["O", 0.3671, 0.8599, 0.5864], ["O", 0.633, 0.0094, 0.9528], ["Zr", 0.4532, 0.18, 0.7934], ["O", 0.9697, 0.214, 0.9455], ["O", 0.3921, 0.3629, 0.9758], ["Zr", 0.5888, 0.5473, 0.7778], ["Zr", 0.4218, 0.6645, 0.8709], ["Zr", 0.6697, 0.5677, 0.8991], ["O", 0.9218, 0.9232, 0.8639], ["O", 0.2729, 0.2931, 0.6733], ["Zr", 0.9907, 0.5507, 0.803], ["O", 0.7675, 0.414, 0.897], ["O", 0.9353, 0.4238, 0.5108], ["Zr", 0.1043, 0.3597, 0.6321], ["Zr", 0.4852, 0.0302, 0.6883], ["O", 0.6297, 0.2455, 0.9569], ["Zr", 0.8827, 0.8807, 0.5654], ["Zr", 0.9253, 0.1836, 0.7316], ["Zr", 0.205, 0.9235, 0.6034], ["O", 0.0213, 0.256, 0.5751], ["O", 0.2903, 0.8425, 0.8036], ["Ta", 0.5844, 0.8734, 0.8257], ["O", 0.5414, 0.716, 0.5882], ["Zr", 0.7022, 0.8368, 0.7355], ["O", 0.6997, 0.6468, 0.7408], ["Zr", 0.3626, 0.4584, 0.6848], ["Zr", 0.3515, 0.3887, 0.9091], ["Zr", 0.8511, 0.3602, 0.5625], ["Zr", 0.4873, 0.9103, 0.9394], ["Zr", 0.6377, 0.3298, 0.7035], ["O", 0.8907, 0.9444, 0.6346], ["O", 0.3102, 0.6966, 0.5156], ["O", 0.7393, 0.6774, 0.6453], ["O", 0.7368, 0.994, 0.5791], ["O", 0.5166, 0.7323, 0.9385], ["O", 0.8758, 0.8831, 0.9716], ["O", 0.7536, 0.4479, 0.6867], ["O", 0.0523, 0.6119, 0.869], ["O", 0.2206, 0.3386, 0.507], ["O", 0.7613, 0.2501, 0.5179], ["O", 0.0411, 0.2374, 0.6746], ["Ta", 0.2561, 0.5323, 0.5179], ["O", 0.1407, 0.8128, 0.7209], ["O", 0.0461, 0.7189, 0.9439], ["O", 0.4718, 0.282, 0.8937], ["O", 0.6642, 0.9845, 0.8657], ["O", 0.1335, 0.5662, 0.4796], ["O", 0.9712, 0.4652, 0.6107], ["O", 0.1215, 0.413, 0.816], ["O", 0.6502, 0.4888, 0.8361], ["O", 0.9447, 0.9691, 0.5158], ["O", 0.6509, 0.5675, 0.9724], ["O", 0.1105, 0.1476, 0.4853], ["Zr", 0.2743, 0.4956, 0.7963], ["O", 0.8378, 0.1726, 0.7903], ["O", 0.4977, 0.2113, 0.5611], ["Zr", 0.3945, 0.7267, 0.6374], ["O", 0.0307, 0.1581, 0.8509], ["Zr", 0.1571, 0.2398, 0.8157], ["O", 0.4026, 0.5558, 0.6342], ["O", 0.9438, 0.0202, 0.7214], ["O", 0.6604, 0.9628, 0.6925], ["O", 0.7661, 0.2157, 0.6002], ["O", 0.1325, 0.9946, 0.6596], ["O", 0.9733, 0.5533, 0.7355], ["Zr", 0.1371, 0.6226, 0.7132], ["Ta", 0.1551, 0.2135, 0.5446], ["Ta", 0.1653, 0.6255, 0.9136], ["O", 0.5436, 0.9653, 0.5277], ["O", 0.7358, 0.9171, 0.7935], ["O", 0.1104, 0.1885, 0.7539], ["O", 0.0648, 0.8381, 0.5822], ["O", 0.8631, 0.7915, 0.7182], ["O", 0.2387, 0.4683, 0.7335], ["O", 0.7308, 0.4851, 0.5695], ["O", 0.1612, 0.5137, 0.658], ["Zr", 0.8236, 0.046, 0.8389], ["O", 0.4367, 0.0499, 0.9003], ["O", 0.9994, 0.6882, 0.6662], ["Zr", 0.8051, 0.2908, 0.9415], ["Zr", 0.924, 0.7516, 0.8791], ["Zr", 0.7537, 0.0756, 0.6403], ["O", 0.4804, 0.0022, 0.8098], ["O", 0.3539, 0.9209, 0.9761], ["O", 0.3447, 0.0851, 0.6466]]}, "definitions": "The barrier for holes is the channel's valence edge less the insulator's, and that for electrons is the insulator's conduction edge less the channel's. By our own rule, the glass's valence edge passes over one filled level for every 20 anions, which in oxides usually puts it 0.2 to 0.7 eV under the highest, and with nitrogen can put it further. Its conduction edge passes over up to as many empty levels that are spread over fewer than ten atoms.", "run_times": ["r²SCAN and HSE06 on the channel's crystal in our DFT code (8 atoms): 41 s on 16 vCPUs (AMD EPYC).", "melt, quench and vibrations of the glass with PET-MAD, 6 runs (107 atoms): 2,308 to 2,404 s each on 4 vCPUs (AMD EPYC).", "r²SCAN relaxation of the glass in our DFT code, 6 runs (107 atoms): 113 to 614 s each on 16 vCPUs (AMD EPYC, Intel Xeon).", "levels of the glass in our DFT code, once with HSE06 and twice with dielectric-dependent PBE0, 6 runs (107 atoms): 336 to 632 s each on 16 vCPUs (AMD EPYC, Intel Xeon).", "melt and quench of the insulator on the channel with PET-MAD, 10 runs (225 atoms): 626 to 1,430 s each on 16 vCPUs (AMD EPYC, Intel Xeon).", "r²SCAN relaxation of the stack in our DFT code, 10 runs (225 atoms): 174 to 459 s each on 16 vCPUs (AMD EPYC, Intel Xeon)."]}